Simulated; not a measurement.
{"material": "TiN(001) on TaN-ended Ta₂N(10−11) (ε-Fe₂N structure)", "family": "metal films on conducting carbides and nitrides", "design": {"metal": "TiN(001)", "substrate": "Ta2N(10-11):TaN"}, "interface": "TiN(001) on TaN-ended Ta₂N(10−11) (ε-Fe₂N structure)", "metal_structure": "rock salt", "model": "A clean film on a clean face, at 0 K. It is strained to a common cell with at least six of its atoms to a layer, and never to a smaller one or a multiple of that, even where the two lattices match, so it usually meets the face at many different sites. The work of adhesion is the work to part them, or twice the metal's surface energy if that is less. The contact angle follows from it by the Young–Dupré equation.", "method": "r²SCAN+rVV10 with PAW at 450 eV, in the DFT code. The learned potential PET-MAD searched for the face's reconstruction and the film's placing, and DFT relaxed the lowest that it found, with the ceramic's lower half held and the film's outer layers rigid. There is no dipole correction. Each material's crystal and surface energy, and an insulator's band edges, were calculated once beforehand, and aren't among this design's timed runs.", "check_against_measurements": {"summary": "The work of adhesion was compared with published wetting, mostly read at second hand (Samsonov 1980, Xiao 1996, Nicholas 1998, Frage 2002, and others). Nearly all is of liquid drops, whose works were divided by 0.78, the median ratio of the liquids' measured tensions to the calculated surface energies. Only six pairs on these crystals were scored, too few for a verdict. Changes between Ag, Cu, Co and Ni on TiN were 0.89 J/m² off, against 1.68 for predicting none. The one change of substrate was 2.7 J/m² off, against a single doubtful angle for Co on ZrN, so the least change is supported only for a change of metal. On TiN and TiC, Ag, Cu, Co and Sn came out 0.5 to 1.2 J/m² too high. Pairs that reacted in the laboratory or were disputed were left out, though some are allowed here, such as Co on TiC. The angle was not scored, and the height is unchecked. Those six are all on the rock salt structure. Two that were found later, Cu on Mo₂C and Ag on Ti₂SnC, were missed by 0.1 and 0.2 J/m². The second was calculated to wet fully, so its value is just twice silver's surface energy. The other structures are unchecked, as are films of Sb, Bi and compounds.", "properties": {"work of adhesion": {"bar": "missed, with an error in a change of 1.30 J/m² where at most 0.45 was allowed, on 4 independent changes where 8 were needed", "least_change_taken_as_resolved": "1.5 J/m²"}}}, "warnings": ["This face's ending names its highest atoms, or an ionic crystal's highest cation, which needn't make up its whole outer plane.", "The film is perfectly ordered, and none of its elements is let gather at a face. Its contact angle is only formal."], "work_of_adhesion_J_per_m2": 1.79, "work_to_part_J_per_m2": 1.79, "work_to_part_before_sides_relax_J_per_m2": 2.57, "work_to_part_by_PET_MAD_J_per_m2": 1.23, "given_back_as_sides_relax_J_per_m2": {"film": 0.47, "ceramic": 0.32}, "contact_angle_degrees": 90, "metal_surface_energy_J_per_m2": 1.78, "ceramic_surface_energy_mean_of_both_faces_J_per_m2": 3.28, "first_layer_above_highest_ceramic_atom_angstrom": 2.1, "first_layer_to_nearest_ceramic_atom": {"N–Ta": {"least_angstrom": 2.07, "mean_angstrom": 2.85, "film_atoms": 16, "film_atoms_near_the_least": 5, "near_means_within_angstrom": 0.35}, "N–N": {"least_angstrom": 2.56, "mean_angstrom": 2.99, "film_atoms": 16, "film_atoms_near_the_least": 7, "near_means_within_angstrom": 0.35}, "Ti–Ta": {"least_angstrom": 2.58, "mean_angstrom": 2.96, "film_atoms": 16, "film_atoms_near_the_least": 9, "near_means_within_angstrom": 0.35}, "Ti–N": {"least_angstrom": 2.1, "mean_angstrom": 3.0, "film_atoms": 16, "film_atoms_near_the_least": 4, "near_means_within_angstrom": 0.35}}, "in_the_top_angstrom_of_a_cell_of_the_bare_face": "2 N and 2 Ta", "area_angstrom2": 141.8, "film_principal_strains": [0.062, -0.0649], "angle_as_laid_between_film_shortest_in_plane_bond_and_face_shortest_repeat_degrees": 12.0, "k_mesh": [3, 2, 1], "crystals": ["Ta₂N is indexed in P-31m, with a = 5.279 Å, c = 4.921 Å, as DFT relaxed it. It started from the Materials Project's entry mp-1079438, which PET-MAD relaxed first."], "structure_relaxed_by_PET_MAD": {"cell_angstrom": [[-3.862, -9.826, 0.0], [12.503, -4.913, 0.0], [0.0, 0.0, 28.683]], "elements": ["Ta", "Ta", "Ta", "Ta", "Ta", "Ta", "Ta", "Ta", "Ta", "Ta", "Ta", "Ta", "N", "N", "N", "N", "Ta", "Ta", "Ta", "Ta", "N", "N", "N", "N", "Ta", "Ta", "Ta", "Ta", "N", "N", "N", "N", "Ta", "Ta", "Ta", "Ta", "Ta", "Ta", "Ta", "Ta", "Ta", "Ta", "Ta", "Ta", "Ta", "Ta", "Ta", "Ta", "N", "N", "N", "N", "Ta", "Ta", "Ta", "Ta", "N", "N", "N", "N", "Ta", "Ta", "Ta", "Ta", "N", "N", "N", "N", "Ta", "Ta", "Ta", "Ta", "Ta", "Ta", "Ta", "Ta", "Ta", "Ta", "Ta", "Ta", "Ta", "Ta", "Ta", "Ta", "N", "N", "N", "N", "Ta", "Ta", "Ta", "Ta", "N", "N", "N", "N", "Ta", "Ta", "Ta", "Ta", "N", "N", "N", "N", "Ta", "Ta", "Ta", "Ta", "Ti", "Ti", "Ti", "Ti", "Ti", "Ti", "Ti", "Ti", "Ti", "Ti", "Ti", "Ti", "Ti", "Ti", "Ti", "Ti", "N", "N", "N", "N", "N", "N", "N", "N", "N", "N", "N", "N", "N", "N", "N", "N", "Ti", "Ti", "Ti", "Ti", "Ti", "Ti", "Ti", "Ti", "Ti", "Ti", "Ti", "Ti", "Ti", "Ti", "Ti", "Ti", "N", "N", "N", "N", "N", "N", "N", "N", "N", "N", "N", "N", "N", "N", "N", "N", "Ti", "Ti", "Ti", "Ti", "Ti", "Ti", "Ti", "Ti", "Ti", "Ti", "Ti", "Ti", "Ti", "Ti", "Ti", "Ti", "N", "N", "N", "N", "N", "N", "N", "N", "N", "N", "N", "N", "N", "N", "N", "N", "Ti", "Ti", "Ti", "Ti", "Ti", "Ti", "Ti", "Ti", "Ti", "Ti", "Ti", "Ti", "Ti", "Ti", "Ti", "Ti", "N", "N", "N", "N", "N", "N", "N", "N", "N", "N", "N", "N", "N", "N", "N", "N"], "positions_angstrom": [[3.146, -8.196, 5.5], [5.077, -3.283, 5.5], [10.363, -8.196, 5.5], [8.432, -13.109, 5.5], [0.526, -7.703, 5.998], [2.456, -2.789, 5.998], [7.742, -7.703, 5.998], [5.811, -12.616, 5.998], [-1.783, -5.879, 6.497], [0.148, -0.966, 6.497], [5.434, -5.879, 6.497], [3.503, -10.792, 6.497], [0.276, -5.761, 6.634], [-1.655, -10.674, 6.634], [7.492, -5.761, 6.634], [5.561, -10.674, 6.634], [2.37, -5.699, 6.986], [0.439, -10.612, 6.986], [9.586, -5.699, 6.986], [7.656, -10.612, 6.986], [3.866, -7.167, 7.172], [1.936, -12.08, 7.172], [11.083, -7.167, 7.172], [9.152, -12.08, 7.172], [-1.898, -8.73, 7.468], [0.033, -3.817, 7.468], [5.318, -8.73, 7.468], [7.249, -3.817, 7.468], [0.245, -8.614, 7.834], [2.176, -3.701, 7.834], [7.462, -8.614, 7.834], [9.393, -3.701, 7.834], [2.393, -8.503, 8.128], [4.324, -3.59, 8.128], [9.61, -8.503, 8.128], [7.679, -13.416, 8.128], [0.053, -6.654, 8.697], [1.983, -1.741, 8.697], [7.269, -6.654, 8.697], [5.338, -11.567, 8.697], [4.318, -6.433, 9.16], [2.388, -11.346, 9.16], [11.535, -6.433, 9.16], [9.604, -11.346, 9.16], [0.046, -9.472, 9.782], [1.977, -4.559, 9.782], [7.263, -9.472, 9.782], [9.194, -4.559, 9.782], [2.184, -9.366, 10.05], [4.115, -4.453, 10.05], [9.401, -9.366, 10.05], [11.331, -4.453, 10.05], [-2.891, -9.277, 10.318], [-0.948, -4.336, 10.319], [4.332, -9.258, 10.32], [6.261, -4.347, 10.357], [0.534, -5.84, 10.643], [2.474, -0.949, 10.636], [7.748, -5.842, 10.666], [5.801, -10.777, 10.637], [1.976, -7.39, 10.952], [3.921, -2.498, 10.996], [9.196, -7.385, 10.946], [7.243, -12.335, 10.972], [4.115, -7.308, 11.169], [6.046, -2.432, 11.229], [11.355, -7.306, 11.167], [9.393, -12.254, 11.159], [-0.969, -7.184, 11.369], [0.992, -2.254, 11.452], [6.25, -7.173, 11.432], [4.313, -12.102, 11.47], [3.958, -5.337, 12.005], [2.065, -10.278, 11.974], [11.176, -5.352, 12.004], [9.233, -10.294, 11.944], [0.94, -5.04, 12.621], [-1.008, -9.99, 12.604], [8.086, -5.112, 12.692], [6.211, -10.004, 12.594], [3.958, -8.156, 13.167], [5.859, -3.307, 13.29], [11.227, -8.15, 13.157], [9.22, -13.129, 13.167], [-1.137, -8.036, 13.368], [0.833, -3.032, 13.478], [6.089, -8.061, 13.443], [8.02, -3.149, 13.526], [0.989, -8.041, 13.584], [2.931, -3.09, 13.769], [8.207, -8.065, 13.527], [6.299, -12.98, 13.653], [2.577, -9.503, 13.926], [4.382, -4.689, 13.96], [9.769, -9.45, 13.863], [11.61, -4.626, 14.005], [-1.345, -6.12, 14.1], [0.686, -1.073, 14.352], [5.839, -6.202, 14.381], [4.069, -11.014, 14.126], [0.672, -6.134, 14.462], [2.789, -1.066, 14.566], [8.074, -6.288, 14.549], [6.264, -11.056, 14.452], [2.735, -5.905, 14.688], [1.009, -10.704, 14.677], [10.134, -6.096, 14.66], [8.338, -10.805, 14.591], [5.003, -12.823, 16.964], [7.144, -14.787, 16.922], [8.779, -17.077, 16.854], [-1.144, -10.333, 16.698], [0.724, -12.552, 16.915], [2.625, -14.556, 16.969], [4.342, -16.764, 16.698], [6.373, -18.896, 16.726], [8.412, -21.015, 16.682], [-1.754, -14.206, 16.967], [0.157, -16.486, 16.955], [1.818, -18.617, 16.874], [3.353, -20.793, 16.986], [9.653, -12.952, 16.698], [-2.374, -18.272, 16.838], [3.231, -10.635, 16.933], [7.227, -12.884, 16.855], [9.241, -14.995, 16.605], [-1.47, -12.302, 16.904], [1.058, -10.477, 16.745], [2.91, -12.64, 16.903], [4.759, -14.764, 16.882], [6.584, -16.853, 16.678], [8.582, -19.02, 16.808], [-1.968, -16.256, 16.796], [0.411, -14.462, 16.882], [2.226, -16.594, 16.624], [4.065, -18.87, 16.643], [6.296, -20.844, 16.023], [-0.766, -8.293, 16.794], [-0.278, -18.464, 16.885], [5.278, -10.793, 16.92], [5.386, -10.761, 19.018], [7.358, -12.92, 18.982], [9.214, -15.029, 18.886], [-0.812, -8.279, 18.868], [1.035, -10.448, 18.899], [2.889, -12.614, 19.007], [4.778, -14.802, 18.962], [6.621, -16.907, 18.854], [8.467, -19.048, 18.925], [-1.482, -12.269, 18.982], [0.412, -14.456, 18.984], [2.288, -16.624, 18.916], [4.15, -18.775, 18.83], [6.005, -20.888, 19.067], [-2.134, -16.293, 18.947], [-0.294, -18.443, 18.979], [5.097, -12.783, 18.969], [6.987, -14.917, 18.951], [8.836, -17.034, 18.917], [-1.129, -10.281, 18.892], [0.714, -12.447, 18.96], [2.592, -14.625, 18.974], [4.445, -16.785, 18.875], [6.308, -18.919, 18.812], [8.185, -21.037, 18.881], [-1.798, -14.29, 18.976], [0.075, -16.448, 18.986], [1.916, -18.6, 18.921], [3.763, -20.747, 18.973], [9.532, -13.021, 18.831], [-2.476, -18.284, 18.911], [3.22, -10.62, 18.977], [5.117, -12.76, 21.071], [6.978, -14.909, 21.071], [8.84, -17.058, 21.071], [-1.134, -10.303, 21.071], [0.727, -12.452, 21.071], [2.589, -14.602, 21.071], [4.45, -16.751, 21.071], [6.312, -18.901, 21.071], [8.173, -21.05, 21.071], [-1.801, -14.295, 21.071], [0.061, -16.444, 21.071], [1.922, -18.594, 21.071], [3.784, -20.743, 21.071], [9.507, -13.066, 21.071], [-2.468, -18.287, 21.071], [3.255, -10.61, 21.071], [7.312, -12.913, 21.071], [9.173, -15.062, 21.071], [-1.468, -12.299, 21.071], [1.06, -10.456, 21.071], [2.922, -12.606, 21.071], [4.784, -14.755, 21.071], [6.645, -16.905, 21.071], [8.507, -19.054, 21.071], [-2.134, -16.291, 21.071], [0.394, -14.448, 21.071], [2.255, -16.598, 21.071], [4.117, -18.747, 21.071], [5.978, -20.897, 21.071], [-0.801, -8.307, 21.071], [-0.273, -18.44, 21.071], [5.45, -10.764, 21.071], [5.45, -10.764, 23.183], [7.312, -12.913, 23.183], [9.173, -15.062, 23.183], [-0.801, -8.307, 23.183], [1.06, -10.456, 23.183], [2.922, -12.606, 23.183], [4.784, -14.756, 23.183], [6.645, -16.905, 23.183], [8.507, -19.054, 23.183], [-1.468, -12.299, 23.183], [0.394, -14.448, 23.183], [2.255, -16.598, 23.183], [4.117, -18.747, 23.183], [5.978, -20.897, 23.183], [-2.134, -16.291, 23.183], [-0.273, -18.44, 23.183], [5.117, -12.76, 23.183], [6.978, -14.909, 23.183], [8.84, -17.058, 23.183], [-1.134, -10.303, 23.183], [0.727, -12.452, 23.183], [2.589, -14.602, 23.183], [4.45, -16.751, 23.183], [6.312, -18.901, 23.183], [8.173, -21.05, 23.183], [-1.801, -14.295, 23.183], [0.061, -16.444, 23.183], [1.922, -18.594, 23.183], [3.784, -20.743, 23.183], [9.507, -13.066, 23.183], [-2.468, -18.287, 23.183], [3.255, -10.61, 23.183]]}, "structure_relaxed_by_DFT": {"cell_angstrom": [[-3.862, -9.826, 0.0], [12.503, -4.913, 0.0], [0.0, 0.0, 28.683]], "elements": ["Ta", "Ta", "Ta", "Ta", "Ta", "Ta", "Ta", "Ta", "Ta", "Ta", "Ta", "Ta", "N", "N", "N", "N", "Ta", "Ta", "Ta", "Ta", "N", "N", "N", "N", "Ta", "Ta", "Ta", "Ta", "N", "N", "N", "N", "Ta", "Ta", "Ta", "Ta", "Ta", "Ta", "Ta", "Ta", "Ta", "Ta", "Ta", "Ta", "Ta", "Ta", "Ta", "Ta", "N", "N", "N", "N", "Ta", "Ta", "Ta", "Ta", "N", "N", "N", "N", "Ta", "Ta", "Ta", "Ta", "N", "N", "N", "N", "Ta", "Ta", "Ta", "Ta", "Ta", "Ta", "Ta", "Ta", "Ta", "Ta", "Ta", "Ta", "Ta", "Ta", "Ta", "Ta", "N", "N", "N", "N", "Ta", "Ta", "Ta", "Ta", "N", "N", "N", "N", "Ta", "Ta", "Ta", "Ta", "N", "N", "N", "N", "Ta", "Ta", "Ta", "Ta", "Ti", "Ti", "Ti", "Ti", "Ti", "Ti", "Ti", "Ti", "Ti", "Ti", "Ti", "Ti", "Ti", "Ti", "Ti", "Ti", "N", "N", "N", "N", "N", "N", "N", "N", "N", "N", "N", "N", "N", "N", "N", "N", "Ti", "Ti", "Ti", "Ti", "Ti", "Ti", "Ti", "Ti", "Ti", "Ti", "Ti", "Ti", "Ti", "Ti", "Ti", "Ti", "N", "N", "N", "N", "N", "N", "N", "N", "N", "N", "N", "N", "N", "N", "N", "N", "Ti", "Ti", "Ti", "Ti", "Ti", "Ti", "Ti", "Ti", "Ti", "Ti", "Ti", "Ti", "Ti", "Ti", "Ti", "Ti", "N", "N", "N", "N", "N", "N", "N", "N", "N", "N", "N", "N", "N", "N", "N", "N", "Ti", "Ti", "Ti", "Ti", "Ti", "Ti", "Ti", "Ti", "Ti", "Ti", "Ti", "Ti", "Ti", "Ti", "Ti", "Ti", "N", "N", "N", "N", "N", "N", "N", "N", "N", "N", "N", "N", "N", "N", "N", "N"], "positions_angstrom": [[3.146, -8.196, 5.5], [5.077, -3.283, 5.5], [10.363, -8.196, 5.5], [8.432, -13.109, 5.5], [0.526, -7.703, 5.998], [2.456, -2.789, 5.998], [7.742, -7.703, 5.998], [5.811, -12.616, 5.998], [-1.783, -5.879, 6.497], [0.148, -0.966, 6.497], [5.434, -5.879, 6.497], [3.503, -10.792, 6.497], [0.276, -5.761, 6.634], [-1.655, -10.674, 6.634], [7.492, -5.761, 6.634], [5.561, -10.674, 6.634], [2.37, -5.699, 6.986], [0.439, -10.612, 6.986], [9.586, -5.699, 6.986], [7.656, -10.612, 6.986], [3.866, -7.167, 7.172], [1.936, -12.08, 7.172], [11.083, -7.167, 7.172], [9.152, -12.08, 7.172], [-1.898, -8.73, 7.468], [0.033, -3.817, 7.468], [5.318, -8.73, 7.468], [7.249, -3.817, 7.468], [0.245, -8.614, 7.834], [2.176, -3.701, 7.834], [7.462, -8.614, 7.834], [9.393, -3.701, 7.834], [2.393, -8.503, 8.128], [4.324, -3.59, 8.128], [9.61, -8.503, 8.128], [7.679, -13.416, 8.128], [0.053, -6.654, 8.697], [1.983, -1.741, 8.697], [7.269, -6.654, 8.697], [5.338, -11.567, 8.697], [4.318, -6.433, 9.16], [2.388, -11.346, 9.16], [11.535, -6.433, 9.16], [9.604, -11.346, 9.16], [0.046, -9.472, 9.782], [1.977, -4.559, 9.782], [7.263, -9.472, 9.782], [9.194, -4.559, 9.782], [2.184, -9.366, 10.05], [4.115, -4.453, 10.05], [9.401, -9.366, 10.05], [11.331, -4.453, 10.05], [-2.889, -9.263, 10.282], [-0.953, -4.342, 10.286], [4.333, -9.26, 10.303], [6.268, -4.355, 10.333], [0.517, -5.868, 10.61], [2.457, -0.964, 10.607], [7.74, -5.877, 10.65], [5.797, -10.79, 10.62], [1.982, -7.394, 10.928], [3.923, -2.495, 10.971], [9.196, -7.399, 10.959], [7.261, -12.323, 10.933], [4.111, -7.312, 11.155], [6.038, -2.43, 11.188], [11.338, -7.335, 11.151], [9.388, -12.242, 11.149], [-0.985, -7.18, 11.371], [0.977, -2.271, 11.413], [6.245, -7.182, 11.444], [4.304, -12.125, 11.42], [3.934, -5.344, 11.974], [2.044, -10.28, 11.959], [11.167, -5.374, 11.954], [9.201, -10.275, 11.966], [0.89, -5.066, 12.568], [-1.029, -9.998, 12.555], [8.076, -5.145, 12.678], [6.181, -10.023, 12.583], [3.959, -8.168, 13.127], [5.842, -3.327, 13.256], [11.192, -8.178, 13.141], [9.198, -13.147, 13.132], [-1.156, -8.082, 13.353], [0.791, -3.085, 13.401], [6.071, -8.076, 13.455], [7.984, -3.165, 13.466], [0.968, -8.03, 13.532], [2.908, -3.081, 13.693], [8.174, -8.091, 13.601], [6.261, -13.014, 13.569], [2.584, -9.483, 13.907], [4.358, -4.66, 13.936], [9.775, -9.506, 14.021], [11.6, -4.658, 13.923], [-1.334, -6.159, 14.012], [0.665, -1.123, 14.251], [5.789, -6.167, 14.37], [4.03, -11.025, 14.064], [0.628, -6.111, 14.434], [2.738, -1.061, 14.499], [8.032, -6.243, 14.521], [6.217, -11.122, 14.389], [2.667, -5.88, 14.569], [0.96, -10.671, 14.596], [10.138, -6.124, 14.599], [8.256, -10.924, 14.524], [4.955, -12.591, 16.798], [6.968, -14.615, 16.793], [8.63, -16.907, 16.727], [-1.247, -10.165, 16.588], [0.575, -12.39, 16.824], [2.558, -14.357, 16.809], [4.25, -16.584, 16.559], [6.276, -18.753, 16.281], [8.336, -20.849, 16.608], [-1.906, -14.043, 16.804], [0.042, -16.322, 16.854], [1.725, -18.432, 16.792], [3.396, -20.548, 16.894], [9.475, -12.881, 16.606], [-2.45, -18.124, 16.693], [3.185, -10.465, 16.811], [7.165, -12.692, 16.701], [9.105, -14.883, 16.549], [-1.544, -12.144, 16.804], [0.976, -10.324, 16.64], [2.811, -12.46, 16.779], [4.637, -14.546, 16.794], [6.469, -16.682, 16.61], [8.45, -18.868, 16.671], [-2.05, -16.093, 16.695], [0.297, -14.294, 16.786], [2.117, -16.398, 16.537], [3.896, -18.592, 16.558], [5.687, -20.702, 16.531], [-0.923, -8.109, 16.605], [-0.386, -18.301, 16.767], [5.252, -10.574, 16.791], [5.29, -10.583, 18.881], [7.272, -12.736, 18.849], [9.118, -14.875, 18.778], [-0.924, -8.107, 18.732], [0.915, -10.271, 18.749], [2.782, -12.428, 18.87], [4.698, -14.602, 18.832], [6.476, -16.734, 18.71], [8.315, -18.877, 18.824], [-1.592, -12.106, 18.852], [0.294, -14.29, 18.861], [2.187, -16.425, 18.797], [4.085, -18.563, 18.782], [5.871, -20.696, 18.654], [-2.219, -16.111, 18.808], [-0.424, -18.265, 18.876], [5.003, -12.589, 18.821], [6.884, -14.733, 18.813], [8.713, -16.873, 18.787], [-1.239, -10.11, 18.762], [0.605, -12.276, 18.845], [2.487, -14.433, 18.833], [4.336, -16.582, 18.763], [6.203, -18.721, 18.71], [8.069, -20.865, 18.746], [-1.925, -14.111, 18.826], [-0.04, -16.273, 18.87], [1.807, -18.414, 18.8], [3.662, -20.554, 18.862], [9.42, -12.87, 18.723], [-2.59, -18.107, 18.77], [3.125, -10.439, 18.838], [5.007, -12.58, 20.937], [6.868, -14.729, 20.937], [8.73, -16.879, 20.937], [-1.245, -10.123, 20.937], [0.617, -12.273, 20.937], [2.478, -14.422, 20.937], [4.34, -16.572, 20.937], [6.201, -18.721, 20.937], [8.063, -20.871, 20.937], [-1.911, -14.115, 20.937], [-0.05, -16.265, 20.937], [1.812, -18.414, 20.937], [3.673, -20.564, 20.937], [9.396, -12.887, 20.937], [-2.578, -18.107, 20.937], [3.145, -10.43, 20.937], [7.201, -12.733, 20.937], [9.063, -14.883, 20.937], [-1.578, -12.119, 20.937], [0.95, -10.277, 20.937], [2.812, -12.426, 20.937], [4.673, -14.576, 20.937], [6.535, -16.725, 20.937], [8.396, -18.875, 20.937], [-2.245, -16.111, 20.937], [0.284, -14.269, 20.937], [2.145, -16.418, 20.937], [4.007, -18.568, 20.937], [5.868, -20.717, 20.937], [-0.911, -8.127, 20.937], [-0.383, -18.261, 20.937], [5.34, -10.584, 20.937], [5.34, -10.584, 23.05], [7.201, -12.733, 23.05], [9.063, -14.883, 23.05], [-0.911, -8.127, 23.05], [0.95, -10.277, 23.05], [2.812, -12.426, 23.05], [4.673, -14.576, 23.05], [6.535, -16.725, 23.05], [8.396, -18.875, 23.05], [-1.578, -12.119, 23.05], [0.284, -14.269, 23.05], [2.145, -16.418, 23.05], [4.007, -18.568, 23.05], [5.868, -20.717, 23.05], [-2.245, -16.111, 23.05], [-0.383, -18.261, 23.05], [5.007, -12.58, 23.05], [6.868, -14.729, 23.05], [8.73, -16.879, 23.05], [-1.245, -10.123, 23.05], [0.617, -12.273, 23.05], [2.478, -14.422, 23.05], [4.34, -16.572, 23.05], [6.201, -18.721, 23.05], [8.063, -20.871, 23.05], [-1.911, -14.115, 23.05], [-0.05, -16.265, 23.05], [1.812, -18.414, 23.05], [3.673, -20.564, 23.05], [9.396, -12.887, 23.05], [-2.578, -18.107, 23.05], [3.145, -10.43, 23.05]]}, "run_times": ["search of a film's placings with PET-MAD (236 atoms): 179 s on 16 vCPUs (AMD EPYC).", "r²SCAN+rVV10 relaxation of a slab, 5 runs (108 to 236 atoms): 68 to 3,148 s each on 16 vCPUs (AMD EPYC, Intel Xeon)."]}